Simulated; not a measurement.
{"title": "H* + Cl* → HCl(g), at neighbouring atoms of two dimers in one row (Si–H and Ge–Cl) on otherwise H-covered Si(001)-2×1", "sort": "recombinative desorption", "process": "epitaxy on Si from the vapour, or its doping, pretreatment or contamination", "equation": "H* + Cl* → HCl(g)", "surface": "H-covered Si(001)-2×1: rows of dimers, eight to a cell. Each dangling bond bears H, except at the reacting site. The site is neighbouring atoms of two dimers in one row (Si and Ge), of which the first bears H and the second Cl. In the equation, * marks a group on the surface.", "series": [{"series": "recombinative desorption, as the reaction changes (crystal: Si; face: (001)-2×1; cover of the other sites: H; site: neighbouring atoms of two dimers in one row; site's atoms: Si and Ge)", "what_changes": "the reaction", "here": "H* + Cl* → HCl(g), at neighbouring atoms of two dimers in one row (Si–H and Ge–Cl)"}, {"series": "recombinative desorption, as the site changes (reaction: H* + Cl* → HCl(g); crystal: Si; face: (001)-2×1; cover of the other sites: H; site's atoms: Si and Ge)", "what_changes": "the site", "here": "at neighbouring atoms of two dimers in one row (Si–H and Ge–Cl)"}, {"series": "recombinative desorption, as the cover of the other sites changes (reaction: H* + Cl* → HCl(g); crystal: Si; face: (001)-2×1; at neighbouring atoms of two dimers in one row (Si–H and Ge–Cl))", "what_changes": "the cover of the other sites", "here": "H"}], "method": {"slab": "The slab has 7 atomic layers, and was built at the bulk's r²SCAN+rVV10 lattice constants. Its lowest two layers are held, as is the underside's ending of H. The top's reconstruction and cover were chosen, and weren't tested against others. For this record DFT relaxed all but the 64 held atoms of the slab's 160 (GeSi₁₁₁H₄₇Cl), in a periodic cell of 15.37 by 15.37 Å at 90° (2.36 nm²) that is 25 Å high.", "dft": "Plane-wave PAW DFT in our DFT code, with a cutoff of 510 eV (around which the plane waves fade out), the single k-point (0.25, 0.25), Gaussian smearing of 0.02 eV and a dipole correction. Each gas is one molecule in a box, at the same cutoff. Structures were converged on r²SCAN+rVV10's own forces, to 0.03 eV/Å unless a doubt says otherwise, by our optimiser, in which a learned potential only chooses the next point. Each energy is then a single point with a search for lower electronic states, magnetic ones included. The values in HSE06-D3(BJ), rev-vdW-DF2 and RPBE are such single points on r²SCAN+rVV10's structures, and not those methods' own minima or saddles. RPBE has no dispersion term, so can put a state that dispersion binds, as it does a large adsorbed molecule, far too high.", "search": "Paths were searched with the potential PET-MAD (PET-MAD-S 1.6, learned from r²SCAN without spin), with D3(BJ) added. From 1 choice of reacting atoms it relaxed 95 poses with the bonds half made, tried to climb from 1 of them to saddles, and drove the bonds from 10 other starts, and found 11 paths, repeats included. 2 of the lowest paths were then tried in DFT. The record gives one that runs downhill from the gas if there is one, and otherwise the lowest, preferring those without side reactions. Each saddle has a negative curvature in DFT, and was followed down on both sides. A lower path, or another reaction altogether, may exist.", "clusters": "A value “on a cluster” is the slab's in HSE06-D3(BJ), plus the named method's less HSE06-D3(BJ)'s on H15ClGeSi8, which is cut from each structure around the reacting atoms, with H on its 12 cut bonds. A gas is its own cluster. Those runs are our DFT code's, all-electron and scalar-relativistic, with the functionals in x2c-TZVPPall with added diffuse functions, and with no counterpoise correction. CCSD(T) is on restricted Hartree–Fock orbitals, with a frozen core and frozen natural orbitals, in x2c-TZVPPall, and MP2 adds the step to x2c-QZVPPall with diffuse functions, without extrapolating. Whatever the cluster leaves out, such as most of a molecule's binding by dispersion, stays the hybrid's. As a test of the cut, the change from r²SCAN+rVV10 to HSE06-D3(BJ) in the barrier differs by 0.04 eV between cluster and slab, or 2% of that value.", "zero_point_terms": "They are harmonic, from the vibrations of 11 atoms at and around the reacting bonds, with all the others held. Each is for r²SCAN+rVV10's own states, and needn't suit a method whose value is between others."}, "known_errors": ["This sort of step missed our check against measurements. Against 6 measured barriers to the desorption of H₂ from Si, Ge and diamond, and of HCl and HBr from Ge, with zero-point terms added and the lowest of our mechanisms for each, r²SCAN+rVV10 was off by 0.33 eV on average (15% of their mean size), and too high in 4. On the same structures the error was 0.34 eV (15%) in HSE06-D3(BJ), 0.43 eV (19%) in rev-vdW-DF2, 0.49 eV (21%) in RPBE. Of 8 differences over 0.3 eV between those cases, r²SCAN+rVV10 had the right sign in 8, and was off by 0.63 eV (39%) on average. Most of the references rest on desorption peaks with an assumed prefactor, and are uncertain by about 15%. The largest misses, on diamond, are each for one mechanism. ", "In 94 random steps of this kind, a second search with two to four times the tries found a path more than 0.1 eV lower, or one with no barrier, in 6, where barriers averaged 1.0 eV. Six slower ones hadn't ended, and neither search can find a mechanism that wasn't among its routes.", "On our structures, mostly of non-metals, VASP's single points repeated 133 of r²SCAN+rVV10's barriers to 0.008 eV on average (1% of their mean size), and 159 reaction energies to 0.012 eV (1%). A finer k-mesh moved such values by under 0.01 eV on average (under 1%), and by 0.17 eV at most.", "Energies are electronic ones, extrapolated to no smearing, with no zero-point, thermal or entropy terms and no spin–orbit coupling. They hold for this slab and coverage, and the slab's size wasn't varied for this case."], "doubts": ["Some of these results are doubtful; see the notes after them."], "reacting_bonds": {"site_and_mechanism": "the two groups join and leave", "bonds_to_form": ["H159–Cl160"], "bonds_to_break": ["Si11–H159"], "bonds_free_to_break_or_stay": ["Ge15–Cl160"]}, "outcome": "One saddle was found on the path.", "values": [{"quantity": "barrier", "definition": "The energy of the saddle less that of the surface before the step.", "eV": {"r²SCAN+rVV10": 2.67, "CCSD(T) on a cluster": 2.73, "HSE06-D3(BJ)": 2.63, "rev-vdW-DF2": 2.39, "RPBE": 2.37, "ωB97M-V on a cluster": 2.75}, "agreement": "The slab's 3 methods with dispersion span 0.28 eV, or 10% of r²SCAN+rVV10's value.", "zero_point_term_to_add_eV": {"r²SCAN+rVV10": -0.05}}, {"quantity": "reverse barrier", "definition": "The energy of the saddle less that of the path's end.", "eV": {"r²SCAN+rVV10": 0.01, "CCSD(T) on a cluster": 0.01, "HSE06-D3(BJ)": 0.01, "rev-vdW-DF2": 0.01, "RPBE": 0.0, "ωB97M-V on a cluster": 0.01}, "agreement": "The slab's 3 methods with dispersion span 0.00 eV.", "zero_point_term_to_add_eV": {"r²SCAN+rVV10": -0.02}}, {"quantity": "largest rise", "definition": "Each method's own largest rise from one state to a later one, between the reactants and the products, among the states that it calculated. In r²SCAN+rVV10 it's from the surface before the step to the products apart.", "eV": {"r²SCAN+rVV10": 2.68, "CCSD(T) on a cluster": 2.73, "HSE06-D3(BJ)": 2.7, "rev-vdW-DF2": 2.59, "RPBE": 2.37, "ωB97M-V on a cluster": 2.75}, "agreement": "The slab's 3 methods with dispersion span 0.11 eV, or 4% of r²SCAN+rVV10's value.", "zero_point_term_to_add_eV": {"r²SCAN+rVV10": -0.07}}, {"quantity": "reaction energy", "definition": "The energy of the products apart less that of the surface before the step. It's negative where the step releases energy. The surface after is the lowest of 3 relaxed forms.", "eV": {"r²SCAN+rVV10": 2.68, "CCSD(T) on a cluster": null, "HSE06-D3(BJ)": 2.7, "rev-vdW-DF2": 2.59, "RPBE": 2.26, "ωB97M-V on a cluster": null}, "agreement": "The slab's 3 methods with dispersion agree on the sign, and span 0.11 eV, or 4% of r²SCAN+rVV10's value. RPBE, without dispersion, has the same sign as r²SCAN+rVV10.", "zero_point_term_to_add_eV": {"r²SCAN+rVV10": -0.07}}, {"quantity": "reaction energy before anything leaves", "definition": "The energy of the path's end less that of the surface before the step.", "eV": {"r²SCAN+rVV10": 2.66, "CCSD(T) on a cluster": 2.71, "HSE06-D3(BJ)": 2.62, "rev-vdW-DF2": 2.38, "RPBE": 2.37, "ωB97M-V on a cluster": 2.74}, "agreement": "The slab's 3 methods with dispersion agree on the sign, and span 0.28 eV, or 11% of r²SCAN+rVV10's value. RPBE, without dispersion, has the same sign as r²SCAN+rVV10.", "zero_point_term_to_add_eV": {"r²SCAN+rVV10": -0.03}}, {"quantity": "desorption energy of what leaves", "definition": "The energy of the products apart less that of the path's end. It includes the surface's relaxation afterwards, and no barrier to it was searched for.", "eV": {"r²SCAN+rVV10": 0.02, "CCSD(T) on a cluster": null, "HSE06-D3(BJ)": 0.08, "rev-vdW-DF2": 0.21, "RPBE": -0.11, "ωB97M-V on a cluster": null}, "agreement": "The slab's 3 methods with dispersion agree on the sign, and span 0.19 eV.", "zero_point_term_to_add_eV": {"r²SCAN+rVV10": -0.04}}], "rate_constants": {"about": "log₁₀ of rates in s⁻¹ over one saddle at one site, by harmonic transition-state theory. Each takes its method's energies, and r²SCAN+rVV10's quantum vibrations of the atoms that the zero-point terms cover, with those under 50 cm⁻¹ raised to that. The spread is that of the methods with dispersion. It isn't the whole error, since tunnelling, other paths, anharmonic motion and the other atoms' entropy are left out. None is given where a barrier is too low for the theory, or from a molecule that the method binds by under 3kT. They haven't been checked against measurements, and aren't rates of growth or etching.", "tables": [{"of": "From the surface before the step over the saddle.", "rates": [{"celsius": 400, "log10_per_second": {"r²SCAN+rVV10": -5.4, "CCSD(T) on a cluster": -5.8, "HSE06-D3(BJ)": -5.1, "rev-vdW-DF2": -3.3, "RPBE": -3.2, "ωB97M-V on a cluster": -6.0}, "spread_in_decades": 2.7}, {"celsius": 600, "log10_per_second": {"r²SCAN+rVV10": -0.8, "CCSD(T) on a cluster": -1.1, "HSE06-D3(BJ)": -0.5, "rev-vdW-DF2": 0.8, "RPBE": 0.9, "ωB97M-V on a cluster": -1.2}, "spread_in_decades": 2.0}, {"celsius": 800, "log10_per_second": {"r²SCAN+rVV10": 2.1, "CCSD(T) on a cluster": 1.8, "HSE06-D3(BJ)": 2.3, "rev-vdW-DF2": 3.4, "RPBE": 3.5, "ωB97M-V on a cluster": 1.7}, "spread_in_decades": 1.7}, {"celsius": 1000, "log10_per_second": {"r²SCAN+rVV10": 4.1, "CCSD(T) on a cluster": 3.9, "HSE06-D3(BJ)": 4.3, "rev-vdW-DF2": 5.2, "RPBE": 5.3, "ωB97M-V on a cluster": 3.8}, "spread_in_decades": 1.4}]}]}, "notes": ["Where two minima follow each other on the path, the saddle between them wasn't located. They can differ in conformation or in bonding.", "CCSD(T) on a cluster gave no energy for the surface after the step. A closed shell or a doublet on the cluster can't stand for the slab's spin.", "ωB97M-V on a cluster gave no energy for the surface after the step. A closed shell or a doublet on the cluster can't stand for the slab's spin."], "states": {"about": "All of these are r²SCAN+rVV10's, unless a key names another method. An atom's number is its place in the cell, and a bonded neighbour is any atom within about 1.3 times the sum of the covalent radii, which at a saddle can be a mere contact. Energies count from the surface before the step, with any arriving gas far away. An imaginary wavenumber is from DFT's curvature along a direction that the optimiser's model gave, so its size is a lower limit. Stiff vibrations are the harmonic ones above 1300 cm⁻¹, of the atoms around the reacting bonds alone. Bader's charges are left out where their basins were doubtful, and on a slab with covalent bonds between like atoms, where their signs can mislead. Löwdin's are on another scale, and are too positive by the electrons that their orbitals miss, as their mean shows. Atoms' moments are Hirshfeld's. A slab's gap and edges are those of the whole thin slab at its k-points, surface states and underside included, so they aren't the material's own. Those points omit Γ, so they can overstate even the slab's gap, and serve only to compare states. Where a molecule has no bound empty level, its LUMO is a state of its box. The dipole is the whole cell's, and is positive where its positive end is on top.", "in_order": [{"state": "the surface before the step", "is": "a minimum", "energy_eV": 0.0, "lengths_Å": {"H159–Cl160": 3.9, "Si11–H159": 1.49, "Ge15–Cl160": 2.19}, "stiff_vibrations_per_cm": [2160, 2170, 2172], "bonded_neighbours_Å": {"Si11": "H159 1.49, Si27 2.35, Si23 2.35, Si12 2.41", "Ge15": "Cl160 2.19, Si31 2.39, Si27 2.39, Si16 2.45", "H159": "Si11 1.49", "Cl160": "Ge15 2.19"}, "loewdin_charges_e": {"Si11": 0.16, "Ge15": 0.25, "H159": -0.03, "Cl160": -0.28, "mean of all atoms": 0.04}, "gap_eV": {"r²SCAN+rVV10": 1.98, "HSE06-D3(BJ)": 2.43}, "band_edges_from_the_vacuum_eV": {"r²SCAN+rVV10": {"highest_filled": -5.54, "lowest_empty": -3.57}, "HSE06-D3(BJ)": {"highest_filled": -5.8, "lowest_empty": -3.37}}, "dipole_e_Å": -0.02}, {"state": "the path's start", "is": "a minimum", "energy_eV": 0.0, "lengths_Å": {"H159–Cl160": 3.91, "Si11–H159": 1.49, "Ge15–Cl160": 2.19}}, {"state": "the saddle", "is": "a saddle", "energy_eV": 2.67, "lengths_Å": {"H159–Cl160": 1.29, "Si11–H159": 4.35, "Ge15–Cl160": 2.94}, "angles_deg": {"Si11–H159–Cl160": 92, "Ge15–Cl160–H159": 91}, "imaginary_wavenumber_per_cm": 122, "stiff_vibrations_per_cm": [2142, 2164, 2878], "bonded_neighbours_Å": {"Si11": "Si27 2.36, Si23 2.38, Si12 2.44", "Ge15": "Si27 2.36, Si31 2.37, Si16 2.45", "H159": "Cl160 1.29", "Cl160": "H159 1.29"}, "loewdin_charges_e": {"Si11": -0.19, "Ge15": 0.14, "H159": 0.28, "Cl160": -0.08, "mean of all atoms": 0.04}, "gap_eV": {"r²SCAN+rVV10": 0.87, "HSE06-D3(BJ)": 1.21}, "dipole_e_Å": 0.23}, {"state": "intermediate 1", "is": "a minimum", "energy_eV": 2.67, "lengths_Å": {"H159–Cl160": 1.29, "Si11–H159": 4.89, "Ge15–Cl160": 2.97}}, {"state": "the path's end", "is": "a minimum", "energy_eV": 2.66, "lengths_Å": {"H159–Cl160": 1.29, "Si11–H159": 6.01, "Ge15–Cl160": 2.88}, "stiff_vibrations_per_cm": [2142, 2165, 2773], "bonded_neighbours_Å": {"Si11": "Si27 2.35, Si23 2.38, Si12 2.44", "Ge15": "Si27 2.37, Si31 2.38, Si16 2.45", "H159": "Cl160 1.29", "Cl160": "H159 1.29"}, "loewdin_charges_e": {"Si11": -0.19, "Ge15": 0.14, "H159": 0.27, "Cl160": -0.07, "mean of all atoms": 0.04}, "gap_eV": {"r²SCAN+rVV10": 0.91, "HSE06-D3(BJ)": 1.25}, "dipole_e_Å": 0.24}, {"state": "the surface after the step", "is": "a minimum", "stiff_vibrations_per_cm": [2158, 2160], "bonded_neighbours_Å": {"Si11": "Si27 2.33, Si23 2.33, Si12 2.40", "Ge15": "Si27 2.39, Si31 2.39, Si16 2.46"}, "loewdin_charges_e": {"Si11": 0.03, "Ge15": -0.05, "mean of all atoms": 0.04}, "moments_muB": {"cell": 0.0, "Si11": -0.56, "Ge15": 0.52}, "gap_eV": {"r²SCAN+rVV10": 1.06, "HSE06-D3(BJ)": 1.41}, "band_edges_from_the_vacuum_eV": {"r²SCAN+rVV10": {"highest_filled": -5.12, "lowest_empty": -4.06}, "HSE06-D3(BJ)": {"highest_filled": -5.29, "lowest_empty": -3.88}}, "dipole_e_Å": 0.19}, {"state": "the leaving gas", "is": "a molecule of HCl", "lengths_Å": {"H159–Cl160": 1.28}, "stiff_vibrations_per_cm": [2974], "bonded_neighbours_Å": {"H159": "Cl160 1.28", "Cl160": "H159 1.28"}, "loewdin_charges_e": {"H159": 0.28, "Cl160": -0.19, "mean of all atoms": 0.05}, "homo_lumo_gap_eV": {"r²SCAN+rVV10": 7.77, "HSE06-D3(BJ)": 8.29}}]}, "structures": {"about": "Positions in Å of the reacting groups and the atoms that hold them, with the vacuum along +z. The slab is periodic in its plane, so two bonded atoms may be printed a cell apart. The minima and saddles are r²SCAN+rVV10's.", "the path's start": "Si11 8.40 7.67 15.00; Si12 10.81 7.68 14.99; Ge15 8.42 11.53 14.95; Si16 10.87 11.53 15.00; Si23 7.80 5.76 13.77; Si27 7.78 9.56 13.75; Si31 7.78 13.50 13.75; H159 7.86 7.68 16.39; Cl160 7.60 11.53 16.99", "the saddle": "Si11 8.28 7.63 15.30; Si12 10.71 7.67 15.03; Ge15 8.46 11.45 14.64; Si16 10.89 11.52 14.96; Si23 7.81 5.83 13.81; Si27 7.76 9.37 13.79; Si31 7.77 13.52 13.70; H159 6.05 11.07 16.75; Cl160 7.11 11.61 17.25", "the path's end": "Si11 8.29 7.62 15.30; Si12 10.72 7.67 15.02; Ge15 8.48 11.45 14.65; Si16 10.91 11.52 14.95; Si23 7.81 5.83 13.81; Si27 7.75 9.36 13.81; Si31 7.78 13.50 13.67; H159 7.61 13.35 16.97; Cl160 7.54 12.10 17.30"}, "notes_on_the_results": {"doubts": ["Another proposed path, which might be lower, came to nothing in DFT. The path has a hump, at which no saddle was found.", "At the saddle none of the step's own bonds is clearly forming or breaking: each is either well beyond a bond's length or little changed by the unstable mode, in which H159 moves most. So it's either a very loose saddle or that of another motion on the way, such as a group's turning. Values that rest on it are this path's, and a better path may lie lower."]}, "run_times": ["relaxations with the learned potential PET-MAD and D3(BJ) (160 atoms): 22 s on 8 vCPUs (Intel Xeon).", "search for the step's paths with the learned potential PET-MAD and D3(BJ) (160 atoms): 1,060 s on 16 vCPUs (Intel Xeon).", "r²SCAN+rVV10 relaxation in our DFT code, with the learned potential PET-MAD choosing the steps, 6 runs (158 to 160 atoms): 71 to 374 s each on 16 vCPUs (AMD EPYC).", "r²SCAN+rVV10 single point in our DFT code, with a search for lower electronic states, 11 runs (158 to 160 atoms): 138 to 483 s each on 16 vCPUs (AMD EPYC).", "r²SCAN+rVV10 search for saddles and their ends in our DFT code, with the learned potential PET-MAD choosing the steps (160 atoms): 10,971 s on 16 vCPUs (AMD EPYC).", "r²SCAN+rVV10 relaxation of a molecule in our DFT code, with the learned potential PET-MAD choosing the steps (2 atoms): 21 s on 8 vCPUs (AMD EPYC).", "r²SCAN+rVV10 single point of a molecule in our DFT code, with a search for lower electronic states (2 atoms): 17 s on 8 vCPUs (AMD EPYC).", "rev-vdW-DF2 single point of a molecule in our DFT code, with a search for lower electronic states (2 atoms): 13 s on 8 vCPUs (AMD EPYC).", "RPBE single point of a molecule in our DFT code, with a search for lower electronic states (2 atoms): 9 s on 8 vCPUs (AMD EPYC).", "HSE06-D3(BJ) single point of a molecule in our DFT code, with a search for lower electronic states (2 atoms): 16 s on 8 vCPUs (AMD EPYC).", "rev-vdW-DF2 single point in our DFT code, with a search for lower electronic states (160 atoms): 97 s on 16 vCPUs (AMD EPYC).", "RPBE single point in our DFT code, with a search for lower electronic states (160 atoms): 73 s on 16 vCPUs (AMD EPYC).", "HSE06-D3(BJ) single point in our DFT code, with a search for lower electronic states (160 atoms): 23 s on one H200.", "rev-vdW-DF2 single points on 3 structures in our DFT code, with a search for lower electronic states (160 atoms): 399 s on 16 vCPUs (AMD EPYC).", "RPBE single points on 3 structures in our DFT code, with a search for lower electronic states (160 atoms): 225 s on 16 vCPUs (AMD EPYC).", "HSE06-D3(BJ) single points on 3 structures in our DFT code, with a search for lower electronic states (160 atoms): 58 s on one H200.", "r²SCAN+rVV10 force constants by finite differences in our DFT code, 4 runs (158 to 160 atoms): 898 to 2,188 s each on 16 vCPUs (AMD EPYC).", "r²SCAN+rVV10 force constants by finite differences in our DFT code (2 atoms): 25 s on 8 vCPUs (AMD EPYC).", "single points of a molecule or a capped cluster in HSE06-D3(BJ), ωB97M-V, r²SCAN+rVV10, in a triple-zeta basis, in our DFT code, 4 runs (2 to 25 atoms): 5 to 81 s each on 8 vCPUs (AMD EPYC, Intel Xeon).", "CCSD(T) of a molecule or a capped cluster in a triple-zeta basis, with MP2 in a quadruple-zeta one, in our DFT code, 3 runs (25 atoms): 186 to 202 s each on 32 vCPUs (AMD EPYC, Intel Xeon).", "CCSD(T) of a molecule or a capped cluster in a triple-zeta basis, with MP2 in a quadruple-zeta one, in our DFT code (2 atoms): 8 s on 8 vCPUs (Intel Xeon)."]}